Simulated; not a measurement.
{"formula": "Na2PdTeO6", "space_group": "P-31c", "property": "electric field gradients and quadrupole couplings", "method": {"name": "r²SCAN", "program": "dft", "known_error": "In our tests on 74 crystals, 83 quadrupole couplings of various elements lay typically 10% from the measured ones, and within 25% four times in five, though small ones can be far off."}, "notes": ["The gradients are for atoms at rest. Vzz is the tensor's principal value of largest size. A coupling is the size of eQVzz/h, for the isotope's tabulated quadrupole moment Q (Stone, IAEA, INDC(NDS)-0833, 2021).", "Spin–orbit coupling is left out, which can move the gradients at and beside Te. In our tests it moved some heavy elements' by next to nothing, and Bi's in Bi₂Se₃ by over half.", "The remaining notes are on the crystal's structure and ground state.", "In our tests on compounds of Rh, Ir, Pd, Pt or Au with oxygen or a halogen, the gap in r²SCAN was typically 30 to 50% narrower than HSE06's, which may itself be too wide."], "structure": {"cell": {"a": 5.219, "c": 10.478}, "sites": [["Na", "4f", "1/3", "2/3", 0.5346], ["Pd", "2c", "1/3", "2/3", 0.25], ["Te", "2a", 0, 0, 0.25], ["O", "12i", 0.0367, 0.3256, 0.1456]], "relaxed_in": "r²SCAN", "starting_structure": "a guess, made by putting other elements into another crystal's structure, and relaxing or resizing it with learned potentials"}, "values": {"sites": {"Na": {"Vzz_1e21_V_per_m2": -0.23, "asymmetry": 0.0, "Vzz_axis": "along c", "isotope": "23Na", "quadrupole_coupling_size_MHz": 0.569, "highest_NQR_line_MHz": 0.284}, "Pd": {"Vzz_1e21_V_per_m2": null}, "Te": {"Vzz_1e21_V_per_m2": 4.85, "asymmetry": 0.0}, "O": {"Vzz_1e21_V_per_m2": -13.0, "asymmetry": 0.65, "isotope": "17O", "quadrupole_coupling_size_MHz": 8.03, "highest_NQR_line_MHz": 2.25}}}, "ground_state": {"method": "r²SCAN", "program": "dft", "energy_above_hull_meV_per_atom": 0, "magnetic_order": "none"}, "notes_on_the_results": {"notes": ["In 10²¹ V/m², Vzz comes out as +1.91 (asymmetry 0.00) at Pd. That isn't given as a value, since it's what is left of large parts that cancel, on which our codes have disagreed."]}, "run_times": {"this_property": ["r²SCAN single point with electric field gradients (20 atoms, 196 k-points): 35 s on 4 vCPUs (Intel Xeon)."]}}